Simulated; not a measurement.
{"material": "amorphous SiO₂/largely crystalline HfO₂ with an oxide layer of 50% Ca and 50% Na", "family": "dipole layers between amorphous silica and largely crystalline hafnia", "design": {"dopant": "Na", "codopant": "Ca", "share": 50}, "added_cations_1e14_per_cm2": {"Ca": 3.63, "Na": 3.63}, "method": "Learned potentials made this structure. NEP89 quenched the two films, and PET-MAD relaxed them, and then, with every mass set to 25 u, melted the middle of the stack at 5000 K, held it at 3200 K for 4.5 ps, cooled it to 1400 K in 9 ps and then to 100 K, and relaxed it. r²SCAN at 500 eV (PAW, Γ point, dipole correction) then relaxed it for up to 12 steps, towards 0.12 eV/Å. Atoms tagged 0 stayed where the potentials put them, and those tagged 2 moved as one body. The undoped stacks' and crystalline oxides' values were calculated beforehand in the DFT code, with the same PAW files. A threshold shift is the vacuum step of a blank, which is the same stack with a layer of HfO₂, less this stack's.", "check_against_measurements": "This method missed its check: for six elements, differences between mean shifts were 0.32 V off, where 0.25 was allowed and predicting no change gives 0.44. That supports a large change's direction, and not its size. The other quantities are unchecked. No measured shift was compared for Ca. No measured shift was compared for Na.", "limits": "There is no silicon channel, gate metal or fixed charge, and the layer was put at the interface by hand. The potentials have no explicit long-range electrostatics. PET-MAD's energies favour large dipoles more than r²SCAN's do, so it probably exaggerates differences between layers. The slab's free faces can set its gap. The melt's height is fixed by an assumed volume for each oxide, which the added thickness mostly repeats.", "note": "This is one small glass. Its step scatters from glass to glass by 0.6 to 1.2 V, depending on the layer, so only the mean of many is a prediction. A state's shares are as the DFT code divides it among the atoms, and another division would give other shares.", "zero_of_the_shifts": "The blank only adds HfO₂ to HfO₂, which should shift nothing, yet its vacuum step lies 0.26 ± 0.05 V from that of the stack with no layer, for an unknown cause. So the zero of these shifts is unsure by about that much, and those from the blank were mostly more negative than the measured ones.", "threshold_shift_of_all_cells_V": {"mean": -1.185, "standard_error": 0.087, "cells": 128, "mean_from_the_stack_with_no_layer": -0.92}, "r2SCAN": {"vacuum_step_hafnia_less_silica_eV": -0.265, "slab_gap_eV": 4.209, "highest_filled_state_shares": {"Si": 0.01, "O": 0.95, "Hf": 0.04, "Ca": 0.01, "Na": 0.0}, "lowest_empty_state_shares": {"Si": 0.01, "O": 0.44, "Hf": 0.52, "Ca": 0.02, "Na": 0.01}, "threshold_shift_V": -1.244, "largest_force_left_eV_per_angstrom": 0.069, "dopants": {"Ca": {"effective_coordination_number": 4.95, "oxygen_bond_angstrom": 2.337, "share_of_its_oxygens_on_Si": 0.53, "share_of_its_oxygens_on_Hf": 0.79}, "Na": {"effective_coordination_number": 4.89, "oxygen_bond_angstrom": 2.481, "share_of_its_oxygens_on_Si": 0.68, "share_of_its_oxygens_on_Hf": 0.45}}, "Si_O_Si_bridges": 41, "oxygens_on_one_Si": 15, "O_O_bonds": 0}, "structure_from_the_learned_potentials": {"cell_angstrom": [10.5, 10.5, 29.0], "elements": "Si O O O O O O Si O Si O O Si O Si Si O O O O O O O Si O Si Si Si O Si O O Si O Si O O O Si Si O O O O O O Si Si O O O O O O Si Si O O O O O Si Si O O O O Si O Si O Si O Hf Hf O Hf Hf Hf O O Hf Hf O O Hf Hf O Hf O O O O O O O Hf O Hf Hf O O O Hf O O O O O O Hf O O Hf O O O Hf O O O Hf O O O Hf O Hf O O O O O O O Hf Hf O Hf Hf O O O O O O Ca Ca Ca Na O Na O Na O Na O Ca", "tags": "00010101010100010110011010101001110000010110100111100011001011001011111012222121222122121121212221111221221122111111122222211221112121211221211111111111111111", "positions_angstrom": [[4.192, 7.309, 6.593], [10.113, 2.678, 7.269], [5.676, 0.878, 5.471], [4.07, 4.871, 12.66], [7.445, 2.252, 6.977], [6.072, 7.735, 14.944], [2.158, 2.069, 6.748], [7.095, 7.87, 13.668], [2.629, 6.923, 6.366], [1.364, 0.572, 16.772], [1.363, 6.406, 8.694], [2.272, 5.804, 11.024], [7.486, 5.762, 8.928], [6.693, 7.176, 8.815], [5.198, 10.013, 6.29], [8.41, 0.248, 10.135], [8.448, 8.192, 6.727], [7.709, 5.394, 10.477], [9.048, 7.699, 11.622], [10.499, 6.681, 6.326], [5.989, 3.708, 5.604], [3.666, 3.512, 10.47], [0.936, 8.122, 10.754], [3.377, 1.341, 7.544], [9.665, 10.262, 11.063], [1.363, 6.176, 7.066], [6.726, 3.868, 15.426], [5.959, 2.256, 6.354], [6.326, 9.006, 12.705], [1.162, 3.162, 7.43], [6.44, 9.789, 7.312], [9.077, 4.756, 12.697], [0.996, 6.503, 10.291], [1.529, 2.128, 17.14], [8.837, 1.728, 7.574], [5.156, 6.067, 6.234], [8.263, 9.516, 9.13], [6.666, 4.734, 7.974], [5.213, 7.354, 9.431], [9.062, 3.342, 13.466], [4.788, 8.552, 5.687], [4.485, 0.232, 11.85], [4.738, 6.026, 10.265], [4.737, 2.256, 7.454], [7.016, 0.276, 10.993], [1.644, 3.34, 8.985], [6.424, 5.077, 6.38], [5.685, 9.803, 11.446], [5.27, 3.936, 14.712], [2.687, 10.323, 17.46], [9.088, 2.084, 12.451], [8.926, 6.031, 8.244], [8.643, 1.626, 9.182], [3.774, 10.405, 6.96], [3.857, 4.669, 14.281], [8.631, 6.056, 11.738], [4.245, 7.67, 8.191], [7.83, 5.786, 5.879], [5.185, 8.703, 10.336], [1.404, 4.589, 6.743], [0.278, 9.321, 13.116], [10.219, 8.796, 11.697], [8.938, 6.659, 6.734], [8.978, 0.225, 6.962], [1.197, 0.38, 15.179], [2.813, 1.052, 9.041], [10.182, 5.729, 10.767], [2.493, 2.416, 10.056], [1.675, 1.876, 11.282], [3.698, 5.046, 11.092], [7.352, 6.509, 12.825], [8.029, 9.513, 7.52], [7.913, 0.934, 18.46], [9.596, 1.509, 23.102], [4.348, 9.342, 22.001], [0.849, 7.903, 23.525], [6.097, 1.507, 23.102], [9.653, 3.716, 19.028], [9.596, 6.758, 23.101], [4.228, 4.153, 19.856], [2.598, 8.225, 21.708], [7.846, 9.345, 22.004], [2.597, 6.755, 23.098], [5.181, 4.971, 17.56], [0.844, 5.462, 23.468], [0.847, 4.091, 21.999], [9.088, 6.032, 16.821], [7.842, 5.465, 23.474], [2.577, 5.168, 19.267], [4.408, 9.368, 19.813], [7.848, 2.657, 23.528], [8.793, 0.386, 15.423], [6.097, 2.977, 21.713], [9.674, 3.77, 17.076], [7.848, 7.906, 23.529], [4.346, 7.903, 23.527], [7.845, 4.095, 22.002], [3.696, 6.054, 15.102], [10.129, 9.229, 15.254], [1.022, 3.712, 15.969], [7.909, 9.325, 19.899], [2.597, 2.975, 21.707], [4.345, 2.654, 23.527], [6.185, 10.457, 19.267], [7.842, 0.216, 23.477], [9.585, 0.256, 21.517], [2.639, 3.668, 14.615], [7.258, 6.896, 17.85], [0.849, 2.653, 23.526], [2.592, 0.251, 21.516], [2.274, 6.72, 16.421], [9.61, 5.796, 18.694], [0.938, 9.472, 19.822], [5.734, 6.666, 16.69], [7.334, 5.325, 15.772], [7.706, 3.097, 14.376], [10.344, 1.843, 19.367], [0.847, 9.341, 22.0], [9.596, 8.23, 21.713], [6.092, 0.254, 21.517], [0.844, 0.212, 23.47], [4.347, 4.092, 22.0], [2.594, 5.501, 21.515], [7.71, 3.981, 19.71], [2.308, 4.717, 17.385], [6.097, 6.755, 23.101], [6.091, 5.504, 21.515], [5.9, 3.577, 18.773], [5.314, 1.719, 18.992], [9.403, 7.896, 16.485], [4.347, 0.212, 23.472], [6.05, 9.956, 17.34], [6.098, 8.228, 21.713], [2.132, 7.04, 18.641], [9.584, 5.505, 21.516], [7.204, 0.892, 16.453], [9.646, 0.069, 19.231], [9.596, 2.979, 21.713], [2.597, 1.506, 23.1], [2.687, 8.948, 18.909], [4.346, 5.461, 23.471], [0.487, 5.715, 15.891], [5.952, 0.708, 14.915], [1.0, 4.153, 19.867], [0.047, 10.294, 17.387], [8.424, 8.685, 14.091], [4.518, 9.576, 15.713], [8.081, 6.86, 19.869], [7.712, 0.398, 13.418], [2.795, 9.791, 10.586], [10.401, 3.164, 14.364], [2.275, 1.821, 19.588], [4.053, 7.789, 17.151], [9.972, 3.396, 10.607], [6.696, 2.921, 16.78], [4.579, 1.912, 13.35], [1.483, 8.294, 15.692], [0.663, 1.218, 13.122]]}, "structure_after_r2SCAN": {"cell_angstrom": [10.5, 10.5, 29.0], "elements": "Si O O O O O O Si O Si O O Si O Si Si O O O O O O O Si O Si Si Si O Si O O Si O Si O O O Si Si O O O O O O Si Si O O O O O O Si Si O O O O O Si Si O O O O Si O Si O Si O Hf Hf O Hf Hf Hf O O Hf Hf O O Hf Hf O Hf O O O O O O O Hf O Hf Hf O O O Hf O O O O O O Hf O O Hf O O O Hf O O O Hf O O O Hf O Hf O O O O O O O Hf Hf O Hf Hf O O O O O O Ca Ca Ca Na O Na O Na O Na O Ca", "tags": "00010101010100010110011010101001110000010110100111100011001011001011111012222121222122121121212221111221221122111111122222211221112121211221211111111111111111", "positions_angstrom": [[4.192, 7.309, 6.593], [10.113, 2.678, 7.269], [5.676, 0.878, 5.471], [4.209, 4.924, 12.567], [7.445, 2.252, 6.977], [6.192, 7.757, 14.865], [2.158, 2.069, 6.748], [7.205, 7.884, 13.593], [2.629, 6.923, 6.366], [1.636, 0.576, 16.568], [1.363, 6.406, 8.694], [2.3, 5.794, 11.012], [7.486, 5.762, 8.928], [6.693, 7.176, 8.815], [5.198, 10.013, 6.29], [8.401, 0.257, 10.123], [8.448, 8.192, 6.727], [7.734, 5.362, 10.459], [9.07, 7.698, 11.529], [10.499, 6.681, 6.326], [5.989, 3.708, 5.604], [3.694, 3.51, 10.426], [0.964, 8.122, 10.699], [3.377, 1.341, 7.544], [9.651, 10.258, 11.054], [1.363, 6.176, 7.066], [6.894, 3.892, 15.309], [5.959, 2.256, 6.354], [6.424, 9.012, 12.638], [1.162, 3.162, 7.43], [6.44, 9.789, 7.312], [9.145, 4.788, 12.676], [1.027, 6.499, 10.283], [1.769, 2.135, 16.932], [8.837, 1.728, 7.574], [5.156, 6.067, 6.234], [8.263, 9.516, 9.13], [6.666, 4.734, 7.974], [5.213, 7.354, 9.431], [9.193, 3.341, 13.362], [4.788, 8.552, 5.687], [4.493, 0.206, 11.882], [4.756, 6.003, 10.197], [4.737, 2.256, 7.454], [6.99, 0.31, 10.939], [1.644, 3.34, 8.985], [6.424, 5.077, 6.38], [5.697, 9.806, 11.434], [5.451, 3.953, 14.578], [2.945, 10.346, 17.282], [9.168, 2.117, 12.31], [8.926, 6.031, 8.244], [8.643, 1.626, 9.182], [3.774, 10.405, 6.96], [4.035, 4.687, 14.176], [8.675, 6.051, 11.69], [4.245, 7.67, 8.191], [7.83, 5.786, 5.879], [5.177, 8.701, 10.335], [1.404, 4.589, 6.743], [0.381, 9.303, 13.016], [10.24, 8.784, 11.635], [8.938, 6.659, 6.734], [8.978, 0.225, 6.962], [1.504, 0.367, 14.979], [2.813, 1.052, 9.041], [10.211, 5.721, 10.732], [2.518, 2.422, 10.036], [1.715, 1.863, 11.254], [3.732, 5.044, 11.04], [7.407, 6.512, 12.764], [8.029, 9.513, 7.52], [8.193, 0.942, 18.241], [9.878, 1.495, 22.869], [4.63, 9.328, 21.768], [1.131, 7.89, 23.292], [6.379, 1.493, 22.869], [9.914, 3.68, 18.822], [9.878, 6.744, 22.868], [4.464, 4.097, 19.654], [2.88, 8.212, 21.475], [8.128, 9.331, 21.771], [2.879, 6.741, 22.865], [5.367, 5.0, 17.442], [1.126, 5.449, 23.234], [1.129, 4.078, 21.766], [9.299, 6.021, 16.632], [8.124, 5.451, 23.241], [2.836, 5.145, 19.057], [4.701, 9.35, 19.588], [8.13, 2.644, 23.295], [9.033, 0.434, 15.215], [6.379, 2.964, 21.479], [9.872, 3.744, 16.871], [8.13, 7.893, 23.295], [4.628, 7.89, 23.294], [8.127, 4.081, 21.769], [3.871, 6.067, 14.991], [10.322, 9.23, 15.142], [1.219, 3.713, 15.786], [8.199, 9.319, 19.668], [2.879, 2.961, 21.474], [4.627, 2.64, 23.293], [6.47, 10.444, 19.057], [8.124, 0.202, 23.243], [9.867, 0.242, 21.284], [2.844, 3.642, 14.46], [7.485, 6.895, 17.72], [1.131, 2.64, 23.293], [2.874, 0.237, 21.283], [2.44, 6.726, 16.282], [9.876, 5.764, 18.472], [1.211, 9.461, 19.584], [5.929, 6.7, 16.618], [7.501, 5.351, 15.632], [7.89, 3.067, 14.325], [10.639, 1.821, 19.138], [1.13, 9.328, 21.767], [9.878, 8.216, 21.48], [6.374, 0.241, 21.283], [1.126, 0.199, 23.236], [4.629, 4.079, 21.766], [2.876, 5.487, 21.282], [7.984, 3.94, 19.5], [2.49, 4.721, 17.178], [6.379, 6.742, 22.868], [6.373, 5.49, 21.282], [6.148, 3.567, 18.614], [5.589, 1.702, 18.806], [9.604, 7.9, 16.367], [4.629, 0.199, 23.239], [6.324, 9.959, 17.13], [6.38, 8.215, 21.48], [2.356, 7.014, 18.478], [9.867, 5.491, 21.282], [7.45, 0.935, 16.271], [9.932, 0.058, 19.023], [9.879, 2.966, 21.48], [2.879, 1.492, 22.866], [2.988, 8.917, 18.686], [4.629, 5.448, 23.238], [0.676, 5.715, 15.686], [6.163, 0.737, 14.76], [1.263, 4.137, 19.646], [0.298, 10.304, 17.146], [8.547, 8.676, 14.003], [4.731, 9.602, 15.548], [8.427, 6.879, 19.68], [7.86, 0.382, 13.269], [2.767, 9.831, 10.677], [10.577, 3.157, 14.187], [2.601, 1.806, 19.335], [4.231, 7.842, 17.04], [10.002, 3.406, 10.532], [6.866, 2.945, 16.654], [4.634, 1.903, 13.38], [1.669, 8.298, 15.542], [0.723, 1.199, 13.06]]}, "run_times": ["melt and quench of 2 cells with the learned potential PET-MAD, 64 runs (158 atoms): 2,185 to 5,118 s each on 4 vCPUs (AMD EPYC, Intel Xeon).", "r²SCAN relaxation, 128 runs (158 atoms): 114 to 1,376 s each on 16 vCPUs (AMD EPYC, Intel Xeon).", "HSE06 single point, 4 runs (158 atoms): 381 to 628 s each on 16 vCPUs (AMD EPYC)."]}